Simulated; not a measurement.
{"formula": "BaLa", "space_group": "P4/nmm", "property": "plasma frequency and Fermi velocity", "method": {"name": "r²SCAN", "program": "The DFT code and BoltzTraP2 26.3.1", "known_error": "In our tests on 28 metals, its plasma frequencies missed the measured ones by 13% in the median and were mostly too high, most of all in the magnets Fe and FeSn, at 1.7 and 2.6 times the measured."}, "notes": ["BoltzTraP2 interpolated the bands from 112 irreducible k-points. The sums over the Fermi surface are at 300 K, without spin–orbit coupling. The plasma frequency is Drude's, unscreened. All electrons are taken to have one mean free path λ, which isn't calculated. Correlations that make electrons heavier are left out.", "These are the figures of the magnetic order that is given, and can change much with that order.", "The remaining notes are on the crystal's structure and ground state.", "r²SCAN can give a metal moments that are too large, or that the real one lacks, and can choose the wrong order."], "structure": {"origin_choice": 2, "cell": {"a": 4.102, "c": 11.849}, "sites": [["Ba", "2c", 0.25, 0.25, 0.154], ["La", "2c", 0.25, 0.25, 0.6009]], "relaxed_in": "r²SCAN", "starting_structure": "a calculated one from the Alexandria database"}, "values": {"plasma_frequency_eV": 2.63, "rms_fermi_velocity_1e5_m_per_s": 3.29, "resistivity_times_mean_free_path_1e-16_ohm_m2": 25.1, "lowest_plasma_frequency_eV": 2.15, "highest_plasma_frequency_eV": 2.84, "resistivity_times_mean_free_path_along_best_axis_1e-16_ohm_m2": 21.8, "resistivity_times_mean_free_path_along_worst_axis_1e-16_ohm_m2": 36.1, "spin_polarisation_of_current_percent": -12}, "ground_state": {"method": "r²SCAN", "program": "dft", "energy_above_hull_meV_per_atom": 86, "magnetic_order": "ferromagnetic"}, "notes_on_the_results": {"notes": ["The plasma frequency is 2.84 eV in the ab plane and 2.15 along c, with a root mean square of 2.63.", "The resistivity times λ is 21.8 × 10⁻¹⁶ Ω m² in the ab plane and 36.1 along c, with a harmonic mean of 25.1.", "The mean plasma frequency is 1.75 eV for the majority spin and 1.97 eV for the minority spin, which add in squares. In these sums the two spins have 0.39 and 0.84 states per eV and atom, with root-mean-square velocities of 3.88 and 2.97 × 10⁵ m/s. With one relaxation time, the current's spin polarisation is 12%, in favour of the minority spin."]}, "run_times": {"this_property": ["r²SCAN single point with band energies, 3 runs (4 atoms, 1,152 k-points, spin-polarised): from 31 s (bands at 320 k-points) to 1.8 min (bands at 112 k-points) on 16 vCPUs, summing to 2.9 min.", "BoltzTraP2, band interpolation and Boltzmann transport, 2 runs (4 atoms): 5 s (12 bands, 50 irreducible k-points) and 6 s (11 bands, 112 irreducible k-points) on 4 vCPUs (AMD EPYC).", "Together these used 47 vCPU-minutes."]}}